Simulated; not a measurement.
{"title": "Oxidant's insertion, on α-cristobalite SiO₂(101) with 4.9 single silanols per nm²: first La(iPrCp)₃ binds at O–H and loses iPrCp as iPrCpH; and in this step O₃ adds across a C–C bond of the grafted group's iPrCp", "sort": "oxidant's insertion", "process": "Steps of this sort occur in a co-reactant's half-cycle of atomic layer deposition. These molecules and this surface are one of many combinations that were calculated for comparison, and need not be a working process.", "equation": "O–La(iPrCp)₂* + O₃ → O–La(iPrCp)(iPrCpO₃)*", "notation": "A star marks what is bound to the surface. The atoms before a grafted atom count the surface's hydrogens that its ligands have taken, and it may be bonded to more. iPrCp is isopropylcyclopentadienyl.", "surface": "α-cristobalite SiO₂(101) with 4.9 single silanols per nm², carrying the product of O–H* + La(iPrCp)₃ → O–La(iPrCp)₂* + iPrCpH. As first prepared, its La atom was bonded to two O and two OH of the face's own", "molecules": ["La(iPrCp)₃, tris(isopropylcyclopentadienyl)lanthanum", "O₃, ozone"], "series": [{"series": "on α-cristobalite SiO₂(101) with 4.9 single silanols per nm²: first LaL₃ binds at O–H and loses L as HL; and in this step O₃ adds across a C–C bond of the grafted group's L", "what_changes": "the ligand L", "here": "iPrCp"}], "method": {"slab": "The slab was cut from the bulk crystal, with two sheets of tetrahedra. Its lowest layers are held at the bulk's places, and their cut bonds are capped with H. Its top was annealed with the learned potential PET-MAD-S 1.6, and r²SCAN+rVV10 then chose among several forms. The cell has r²SCAN+rVV10's own lattice constants. For this record DFT relaxed all but the 40 held atoms of the slab's 150 (LaSi₃₂C₁₆H₃₇O₆₄), in a periodic cell of 12.86 by 12.86 Å at 99° (1.63 nm²) that is 27.5 Å high.", "dft": "Plane-wave PAW DFT in our DFT code, with a cutoff of 540 eV (around which the plane waves fade out), the Γ point alone, Gaussian smearing of 0.01 eV and a dipole correction. Each gas is one molecule in a box, at the same cutoff. Structures were converged on r²SCAN+rVV10's own forces, to 0.03 eV/Å unless a doubt says otherwise, by our optimiser, in which a learned potential only chooses the next point. Each energy is then a single point with a search for lower electronic states, magnetic ones included. The values in HSE06-D3(BJ), rev-vdW-DF2 and RPBE are such single points on r²SCAN+rVV10's structures, and not those methods' own minima or saddles. RPBE has no dispersion term, so can put a state that dispersion binds, as it does a large adsorbed molecule, far too high.", "search": "Paths were searched with the potential PET-MAD (PET-MAD-S 1.6, learned from r²SCAN without spin), with D3(BJ) added. From 5 choices of reacting atoms it relaxed 221 poses with the bonds half made, tried to climb from 32 of them to saddles, and drove the bonds from 20 other starts, and found 17 paths, repeats included. A second learned potential made 147 further searches for saddles and relaxed 200 poses of the adsorbed gas. The path that is given began as the second potential's proposal. 10 of the lowest paths were then tried in DFT. The record gives one that runs downhill from the gas if there is one, and otherwise the lowest, preferring those without side reactions. Each saddle has a negative curvature in DFT, and was followed down on both sides. A lower path, or another reaction altogether, may exist. Any barrier between the gas and the path's start wasn't searched for in DFT.", "clusters": "A value “on a cluster” is the slab's in HSE06-D3(BJ), plus the named method's less HSE06-D3(BJ)'s on C11H21LaO8Si3, which is cut from each structure around the reacting atoms, with H on its 10 cut bonds. A gas is its own cluster. Those runs are our DFT code's, all-electron and scalar-relativistic, with the functionals in x2c-TZVPPall with added diffuse functions, and with no counterpoise correction. Whatever the cluster leaves out, such as most of a molecule's binding by dispersion, stays the hybrid's.", "zero_point_terms": "They are harmonic, from the vibrations of 15 atoms at and around the reacting bonds, with all the others held. Each is for r²SCAN+rVV10's own states, and needn't suit a method whose value is between others."}, "known_errors": ["This sort of step hasn't been checked against measurements. Where 17 of our saddles' energies from the gas were set against experiments, mostly for small molecules on silicon and metals, r²SCAN+rVV10 was off by 0.38 eV on average (70% of their mean size), and too low in 16. On the same structures the error was 0.30 eV (55%) in rev-vdW-DF2, 0.28 eV (51%) in RPBE.", "In 97 random steps of this kind, searched with one potential, a second search with twice the tries found a path more than 0.1 eV lower, or one with no barrier, in 16, where barriers averaged 0.9 eV. Three slower ones hadn't ended, and neither search can find a mechanism that wasn't among its routes.", "On our structures, mostly of non-metals, VASP's single points repeated 133 of r²SCAN+rVV10's barriers to 0.008 eV on average (1% of their mean size), and 159 reaction energies to 0.012 eV (1%). A finer k-mesh moved such values by under 0.01 eV on average (under 1%), and by 0.17 eV at most.", "Energies are electronic ones, extrapolated to no smearing, with no zero-point, thermal or entropy terms and no spin–orbit coupling. They hold for this slab and coverage, and the slab's size wasn't varied for this case."], "doubts": ["Ozone is partly a diradical, which one determinant describes poorly, so its barriers are less sure than the others'.", "Some of these results are doubtful; see the notes after them."], "reacting_bonds": {"site_and_mechanism": "across two of the ring's carbons", "bonds_to_form": ["C113–O151", "C114–O153"], "bonds_free_to_break_or_stay": ["La112–C113", "La112–C114"]}, "outcome": "One saddle was found on the path.", "values": [{"quantity": "barrier", "definition": "The energy of the saddle less that of the adsorbed complex. The path itself starts 0.51 eV above the latter, and no barrier between those two was calculated.", "eV": {"r²SCAN+rVV10": 0.89, "HSE06-D3(BJ)": 1.01, "rev-vdW-DF2": 0.81, "RPBE": 0.91, "ωB97M-V on a cluster": null}, "agreement": "The slab's 3 methods with dispersion span 0.20 eV, or 22% of r²SCAN+rVV10's value.", "zero_point_term_to_add_eV": {"r²SCAN+rVV10": 0.0}}, {"quantity": "saddle's energy from the gas", "definition": "The energy of the saddle less that of the reactants apart. It's negative where the saddle lies below the gas's level.", "eV": {"r²SCAN+rVV10": -0.02, "HSE06-D3(BJ)": 0.37, "rev-vdW-DF2": 0.0, "RPBE": 0.58, "ωB97M-V on a cluster": null}, "agreement": "The slab's 3 methods with dispersion lie on both sides of zero, and span 0.39 eV.", "zero_point_term_to_add_eV": {"r²SCAN+rVV10": 0.03}}, {"quantity": "reverse barrier, with further reactions", "definition": "The energy of the saddle less that of the path's end. It isn't that of the equation as written, since other bonds have changed too (in the path's end, H108–C120 formed, and O97–H108 parted).", "eV": {"r²SCAN+rVV10": 2.52, "HSE06-D3(BJ)": 2.95, "rev-vdW-DF2": 2.36, "RPBE": 2.32, "ωB97M-V on a cluster": null}, "agreement": "The slab's 3 methods with dispersion span 0.59 eV, or 23% of r²SCAN+rVV10's value.", "zero_point_term_to_add_eV": {"r²SCAN+rVV10": -0.15}}, {"quantity": "adsorption energy, with the surface already a radical", "definition": "The energy of the adsorbed complex less that of the reactants apart. In that state the surface already has unpaired spins, so the gas isn't merely adsorbed. Only places near the reacting sites were searched.", "eV": {"r²SCAN+rVV10": -0.91, "HSE06-D3(BJ)": -0.64, "rev-vdW-DF2": -0.81, "RPBE": -0.32, "ωB97M-V on a cluster": null}, "agreement": "The slab's 3 methods with dispersion agree on the sign, and span 0.27 eV, or 30% of r²SCAN+rVV10's value. RPBE, without dispersion, has the same sign as r²SCAN+rVV10.", "zero_point_term_to_add_eV": {"r²SCAN+rVV10": 0.03}}, {"quantity": "reaction energy, with further reactions", "definition": "The energy of the path's end less that of the reactants apart. It's negative where the step releases energy. The product is the minimum in which this path ends, and may not be the lowest. It isn't that of the equation as written, since other bonds have changed too (in the path's end, H108–C120 formed, and O97–H108 parted).", "eV": {"r²SCAN+rVV10": -2.54, "HSE06-D3(BJ)": -2.58, "rev-vdW-DF2": -2.36, "RPBE": -1.74, "ωB97M-V on a cluster": null}, "agreement": "The slab's 3 methods with dispersion agree on the sign, and span 0.22 eV, or 9% of r²SCAN+rVV10's value. RPBE, without dispersion, has the same sign as r²SCAN+rVV10.", "zero_point_term_to_add_eV": {"r²SCAN+rVV10": 0.18}}], "rate_constants": {"about": "log₁₀ of rates in s⁻¹ over one saddle at one site, by harmonic transition-state theory. Each takes its method's energies, and r²SCAN+rVV10's quantum vibrations of the atoms that the zero-point terms cover, with those under 50 cm⁻¹ raised to that. The spread is that of the methods with dispersion. It isn't the whole error, since tunnelling, other paths, anharmonic motion and the other atoms' entropy are left out. None is given where a barrier is too low for the theory, or from a molecule that the method binds by under 3kT. They haven't been checked against measurements, and aren't rates of growth or etching.", "tables": [{"of": "From the gas over the saddle. It's for a free site and an ideal gas at 1 Torr, and holds while adsorbed molecules mostly desorb again. None is given where they would mostly fill the site.", "rates": [{"celsius": 100, "log10_per_second": {"r²SCAN+rVV10": null, "HSE06-D3(BJ)": -4.6, "rev-vdW-DF2": 0.4, "RPBE": -7.4}}, {"celsius": 200, "log10_per_second": {"r²SCAN+rVV10": 0.8, "HSE06-D3(BJ)": -3.4, "rev-vdW-DF2": 0.6, "RPBE": -5.6}, "spread_in_decades": 4.2}, {"celsius": 300, "log10_per_second": {"r²SCAN+rVV10": 0.9, "HSE06-D3(BJ)": -2.6, "rev-vdW-DF2": 0.7, "RPBE": -4.4}, "spread_in_decades": 3.5}, {"celsius": 400, "log10_per_second": {"r²SCAN+rVV10": 1.0, "HSE06-D3(BJ)": -2.0, "rev-vdW-DF2": 0.8, "RPBE": -3.5}, "spread_in_decades": 3.0}]}, {"of": "From the adsorbed complex over the saddle. The molecule can desorb instead, so this doesn't rank gases by how readily they react.", "rates": [{"celsius": 100, "log10_per_second": {"r²SCAN+rVV10": 0.0, "HSE06-D3(BJ)": -1.6, "rev-vdW-DF2": 1.2, "RPBE": -0.2}, "spread_in_decades": 2.8}, {"celsius": 200, "log10_per_second": {"r²SCAN+rVV10": 2.5, "HSE06-D3(BJ)": 1.2, "rev-vdW-DF2": 3.4, "RPBE": 2.4}, "spread_in_decades": 2.2}, {"celsius": 300, "log10_per_second": {"r²SCAN+rVV10": 4.2, "HSE06-D3(BJ)": 3.1, "rev-vdW-DF2": 4.9, "RPBE": 4.0}, "spread_in_decades": 1.8}, {"celsius": 400, "log10_per_second": {"r²SCAN+rVV10": 5.3, "HSE06-D3(BJ)": 4.4, "rev-vdW-DF2": 5.9, "RPBE": 5.2}, "spread_in_decades": 1.5}]}]}, "notes": ["The search met a form of the surface 0.03 eV below the one that it began from, and energies count from the lower. A state that doesn't share that form may be too high by about as much.", "In HSE06-D3(BJ) the atoms' moments differ much from r²SCAN+rVV10's in the saddle.", "ωB97M-V on a cluster gave no energy for the arriving gas, the saddle and the adsorbed complex. A closed shell or a doublet on the cluster can't stand for the slab's spin."], "states": {"about": "All of these are r²SCAN+rVV10's, unless a key names another method. An atom's number is its place in the cell, and a bonded neighbour is any atom within about 1.3 times the sum of the covalent radii, which at a saddle can be a mere contact. Energies count from the surface before the step, with any arriving gas far away. An imaginary wavenumber is from DFT's curvature along a direction that the optimiser's model gave, so its size is a lower limit. Stiff vibrations are the harmonic ones above 1300 cm⁻¹, of the atoms around the reacting bonds alone. Atoms' moments are Hirshfeld's. A slab's gap and edges are those of the whole thin slab at its k-points, surface states and underside included, so they aren't the material's own. Where a molecule has no bound empty level, its LUMO is a state of its box. The dipole is the whole cell's, and is positive where its positive end is on top.", "in_order": [{"state": "the surface before the step", "is": "a minimum", "lengths_Å": {"La112–C113": 2.95, "La112–C114": 2.99}, "stiff_vibrations_per_cm": [1351, 1390, 1491, 2968, 3180, 3205, 3211, 3671], "bonded_neighbours_Å": {"La112": "O104 2.31, O97 2.77, O106 2.90, 10 C at 2.78 to 2.99", "C113": "H121 1.08, C120 1.42, C114 1.42, La112 2.95", "C114": "C118 1.42, C113 1.42, C115 1.51, La112 2.99"}, "bader_charges_e": {"La112": 2.01, "C113": -0.18, "C114": -0.12}, "gap_eV": {"r²SCAN+rVV10": 3.81, "HSE06-D3(BJ)": 4.46}, "band_edges_from_the_vacuum_eV": {"r²SCAN+rVV10": {"highest_filled": -5.4, "lowest_empty": -1.59}, "HSE06-D3(BJ)": {"highest_filled": -5.79, "lowest_empty": -1.33}}, "dipole_e_Å": -0.07}, {"state": "the arriving gas", "is": "a molecule of O₃", "bonded_neighbours_Å": {"O151": "O152 1.27", "O153": "O152 1.27"}, "bader_charges_e": {"O151": -0.1, "O153": -0.1}, "moments_muB": {"molecule": 0.0, "O151": 0.34, "O153": -0.34}, "homo_lumo_gap_eV": {"r²SCAN+rVV10": 2.37, "HSE06-D3(BJ)": 4.42}}, {"state": "the adsorbed complex", "is": "a minimum off the path, the lowest that was found with the gas whole, which may lie at another site", "energy_eV": -0.91, "lengths_Å": {"O151–H111": 1.53, "O153–H109": 1.65}, "stiff_vibrations_per_cm": [1338, 1393, 1472, 2961, 3190, 3213, 3217, 3712], "bonded_neighbours_Å": {"H109": "O105 1.00", "H111": "O107 1.02", "O151": "O152 1.37", "O153": "O152 1.31"}, "bader_charges_e": {"H109": 0.66, "H111": 0.66, "O151": -0.49, "O153": -0.35, "sum over the atoms from the gas": -0.76}, "moments_muB": {"cell": 0.0, "O152": -0.37, "O153": -0.34, "C139": 0.25, "O151": -0.2}, "gap_eV": {"r²SCAN+rVV10": 0.05, "HSE06-D3(BJ)": 0.89}, "dipole_e_Å": 0.39}, {"state": "the path's start", "is": "a minimum", "energy_eV": -0.4, "lengths_Å": {"C113–O151": 3.03, "C114–O153": 2.6, "La112–C113": 3.02, "La112–C114": 2.97}}, {"state": "the saddle", "is": "a saddle", "energy_eV": -0.02, "lengths_Å": {"C113–O151": 2.33, "C114–O153": 1.71, "La112–C113": 3.23, "La112–C114": 3.26}, "angles_deg": {"La112–C113–O151": 164, "La112–C114–O153": 157}, "imaginary_wavenumber_per_cm": 280, "stiff_vibrations_per_cm": [1332, 1381, 1427, 2960, 3181, 3206, 3216, 3539], "bonded_neighbours_Å": {"La112": "O104 2.29, O97 2.76, O106 2.81, O77 3.06, 8 C at 2.75 to 2.99", "C113": "H121 1.08, C120 1.39, C114 1.48", "C114": "C118 1.48, C113 1.48, C115 1.52, O153 1.71", "O151": "O152 1.31", "O153": "O152 1.37, C114 1.71"}, "bader_charges_e": {"La112": 2.01, "C113": -0.09, "C114": 0.16, "O151": -0.32, "O153": -0.34, "sum over the atoms from the gas": -0.61}, "gap_eV": {"r²SCAN+rVV10": 1.6, "HSE06-D3(BJ)": 1.95}, "dipole_e_Å": -0.53}, {"state": "the path's end", "is": "a minimum", "energy_eV": -2.54, "lengths_Å": {"C113–O151": 1.42, "C114–O153": 1.44, "La112–C113": 4.39, "La112–C114": 3.82}, "bonded_neighbours_Å": {"La112": "O104 2.28, O97 2.28, O106 2.79, O77 2.82, C139 2.80, C138 2.82, C132 2.85, C137 2.85, C133 2.88, C118 3.08", "C113": "H121 1.09, O151 1.42, C120 1.54, C114 1.57", "C114": "O153 1.44, C118 1.51, C115 1.53, C113 1.57", "O151": "C113 1.42, O152 1.44", "O153": "O152 1.44, C114 1.44"}, "bader_charges_e": {"La112": 2.09, "C113": 0.51, "C114": 0.45, "O151": -0.55, "O153": -0.53, "sum over the atoms from the gas": -1.14}, "gap_eV": {"r²SCAN+rVV10": 3.21, "HSE06-D3(BJ)": 4.07}, "dipole_e_Å": 0.05, "other_bonds_since_the_reactants": "H108–C120 formed, and O97–H108 and La112–C120 parted"}]}, "structures": {"about": "Positions in Å of the reacting groups and the atoms that hold them, with the vacuum along +z. The slab is periodic in its plane, so two bonded atoms may be printed a cell apart. The minima and saddles are r²SCAN+rVV10's.", "the path's start": "La112 6.51 10.03 15.38; C113 4.83 7.86 16.65; C114 4.07 9.06 16.78; C115 2.78 9.38 16.09; C118 4.83 9.93 17.62; C120 5.99 7.98 17.44; H121 4.49 6.94 16.20; O151 3.47 6.15 18.74; O152 3.76 7.25 19.34; O153 3.05 8.26 19.03", "the saddle": "La112 6.48 10.03 15.36; C113 4.75 7.63 16.65; C114 3.98 8.82 17.07; C115 2.84 9.37 16.22; C118 4.99 9.70 17.71; C120 6.03 7.72 17.19; H121 4.37 6.82 16.05; O151 3.57 6.26 18.12; O152 3.67 7.24 18.99; O153 3.11 8.38 18.47", "the path's end": "La112 6.22 9.79 15.02; C113 3.66 6.35 15.98; C114 3.57 7.69 16.81; C115 2.80 8.84 16.15; C118 5.01 7.95 17.18; C120 5.13 5.93 15.98; H121 3.22 6.44 14.99; O151 2.81 5.47 16.70; O152 3.07 5.88 18.06; O153 2.83 7.30 17.98"}, "notes_on_the_results": {"doubts": ["The path's start lies 0.51 eV above the adsorbed complex. No path up to it was converged, so a higher saddle may lie there. Or a much easier way may start from that complex.", "In the adsorbed complex the surface's own atoms have moments of 1.0 μB in all, where they had almost none. So an electron has already passed, or a bond has opened, and any value that counts from that state isn't from the unreacted gas.", "By the path's end, H108–C120 formed, and O97–H108 parted too. The equation doesn't show that, and the energies include it.", "One of the potential's lowest adsorbed complexes reacted as DFT relaxed it, by this step or another, so there may be a way with no barrier, or a deeper well before the saddle."]}, "run_times": ["search for the lowest product with the learned potential PET-MAD and D3(BJ), 2 runs (153 to 170 atoms): 1,314 to 1,369 s each on 16 vCPUs (AMD EPYC).", "first guesses at the step's saddles with the learned potential PET-MAD and D3(BJ), 2 runs (153 to 170 atoms): 506 to 576 s each on 16 vCPUs (AMD EPYC, Intel Xeon).", "relaxations with a learned potential, and not DFT, 3 runs (150 to 153 atoms): 45 to 71 s each on one shared H100.", "checks of the proposed structures with the learned potential PET-MAD and D3(BJ), 3 runs (153 to 170 atoms): 64 to 273 s each on 8 vCPUs (Intel Xeon).", "r²SCAN+rVV10 relaxation in our DFT code, with the learned potential PET-MAD choosing the steps, 16 runs (112 to 153 atoms): 40 to 1,384 s each on 16 vCPUs (AMD EPYC, Intel Xeon).", "r²SCAN+rVV10 single point in our DFT code, with a search for lower electronic states, 19 runs (112 to 153 atoms): 43 to 895 s each on 16 vCPUs (AMD EPYC, AMD EPYC 9755, Intel Xeon, Intel Xeon 6975P-C, Intel Xeon Platinum 8488C).", "r²SCAN+rVV10 relaxation of a molecule in our DFT code, with the learned potential PET-MAD choosing the steps (58 atoms): 54 s on 16 vCPUs (AMD EPYC).", "r²SCAN+rVV10 single point of a molecule in our DFT code, with a search for lower electronic states (58 atoms): 45 s on 16 vCPUs (AMD EPYC).", "search for the step's paths with the learned potential PET-MAD and D3(BJ) (153 atoms): 5,432 s on 16 vCPUs (AMD EPYC).", "searches for saddles and their ends with a learned potential, and not DFT, 3 runs (153 atoms): 12 to 126 s each on one shared H100.", "turning groups about their bonds, with no energies: 4 s on 4 vCPUs (Intel Xeon).", "r²SCAN+rVV10 relaxation of a molecule in our DFT code, with the learned potential PET-MAD choosing the steps, 2 runs (3 atoms): 18 to 55 s each on 8 vCPUs (AMD EPYC).", "r²SCAN+rVV10 single point of a molecule in our DFT code, with a search for lower electronic states, 2 runs (3 atoms): 31 to 55 s each on 8 vCPUs (AMD EPYC).", "r²SCAN+rVV10 search for saddles and their ends in our DFT code, with the learned potential PET-MAD choosing the steps (153 atoms): 12,340 s on 16 vCPUs (Intel Xeon).", "rev-vdW-DF2 single point of a molecule in our DFT code, with a search for lower electronic states (3 atoms): 19 s on 8 vCPUs (AMD EPYC).", "RPBE single point of a molecule in our DFT code, with a search for lower electronic states (3 atoms): 10 s on 8 vCPUs (AMD EPYC).", "HSE06-D3(BJ) single point of a molecule in our DFT code, with a search for lower electronic states (3 atoms): 12 s on 8 vCPUs (AMD EPYC).", "rev-vdW-DF2 single point in our DFT code, with a search for lower electronic states (150 atoms): 70 s on 16 vCPUs (Intel Xeon).", "RPBE single point in our DFT code, with a search for lower electronic states (150 atoms): 121 s on 16 vCPUs (Intel Xeon).", "HSE06-D3(BJ) single point in our DFT code, with a search for lower electronic states (150 atoms): 15 s on one H100.", "rev-vdW-DF2 single points on 3 structures in our DFT code, with a search for lower electronic states (153 atoms): 786 s on 16 vCPUs (Intel Xeon).", "RPBE single points on 3 structures in our DFT code, with a search for lower electronic states (153 atoms): 990 s on 16 vCPUs (Intel Xeon).", "HSE06-D3(BJ) single points on 3 structures in our DFT code, with a search for lower electronic states (153 atoms): 60 s on one H100.", "r²SCAN+rVV10 force constants by finite differences in our DFT code, 4 runs (150 to 153 atoms): 693 to 7,011 s each on 16 vCPUs (AMD EPYC, AMD EPYC 9755).", "r²SCAN+rVV10 force constants by finite differences in our DFT code (3 atoms): 103 s on 8 vCPUs (AMD EPYC).", "single points of a molecule or a capped cluster in HSE06-D3(BJ), ωB97M-V, r²SCAN+rVV10, in a triple-zeta basis, in our DFT code, 2 runs (41 to 44 atoms): 71 to 87 s each on 16 vCPUs (AMD EPYC)."]}